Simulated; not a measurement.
{"material": "GaSe-type AlS on HfS₂, parallel", "series": ["One layer on HfS₂, parallel, on a common lattice: the upper layer changes", "GaSe-type AlS on one layer, parallel, on a common lattice: the lower layer changes"], "method": "Plane-wave PAW DFT in VASP, with static nuclei and a dipole correction, for a free-standing stack. It's relaxed in r²SCAN+rVV10 at 380 eV and 12×12 k-points, and again in each of rev-vdW-DF2, optB86b-vdW and LDA, on that method's own lattice. The layers are strained to one lattice, at which their tensions cancel, so there is no moiré. HSE06-D3(BJ) gives single points on the r²SCAN+rVV10 structures, at 350 eV and 9×9 k-points. Levels are generalised Kohn–Sham ones, on the mesh and the lines of symmetry, or for HSE06 on its mesh and at the main method's edges and valleys. Spin–orbit coupling is left out unless it's named, and starts with spin were tried in r²SCAN+rVV10. Each layer's type of structure is assumed, and it may never have been made in that form. The whole upper layer is shifted along the cell's long diagonal, and at each shift only its mean place in the plane is held. Each stacking keeps its symmetry, which in the hollows is threefold. Barriers and stresses are read from a Fourier series through those energies and slopes. Real bilayers switch by moving their walls, so the barrier gives no coercive field. The FFT grids are set by hand, so that compared runs share them, and VASP warns wherever one is under its accurate size.", "definitions": "In the eclipsed stacking the facing anions lie over each other, and the hollow ones are a third and two thirds of the cell's long diagonal from it. A stacking's letters are its planes' sites from the bottom, with capitals for the anions and a space between layers. Two layers are parallel if the sites run the same way from the first plane of each to its second. The binding energy is against the layers alone on the same lattice, per area of one interface, and a spacing is between the facing planes of atoms. The potential's step is the electrostatic potential in the vacuum above less that below, and so is positive where the dipole points up. An electron's vacuum level is that much higher below than above. The polarisation is the dipole per area, which is ε₀ times the step. The moved electrons are those that cross the middle of a gap as the layers are put together.", "known_errors": ["Against measurements, r²SCAN+rVV10's mean absolute error, as a share of their mean, is 16% for the steps of BN's and four dichalcogenides' parallel stacks of 2 to 6 layers (chiefly Wang et al., arXiv:2108.07659, and Cao et al., arXiv:2407.20303; 14 values, mostly too low; 18% in changes between like cases, with 13 of 16 the right way; mark met); 2.8% for a BN bilayer's steps up to 1.7 GPa (arXiv:2609.30491; 5 values, mostly too high; 13% in changes between like cases, with 10 of 10 the right way; mark met); 6% for the splittings at K between the layers of WSe₂ (2 values; 36% in changes between like cases, with 1 of 1 the right way; mark met); 7% for bilayers' shear modes (10 values, mostly too low; 29% in changes between like cases, with 4 of 4 the right way; mark met); 6% for their breathing modes (7 values, mostly too low; 48% in changes between like cases, with 5 of 5 the right way; mark met); 51% for a shear wall's width in WS₂ (Weston et al., arXiv:1911.12664, who don't define it; 1 value, too high; mark missed); 0.3% for hexagonal layers' lattice constants, against their bulk crystals' (11 values, mostly too high; 2.2% in changes between like cases, with 53 of 53 the right way; mark met); 1.6% for the distances between layers' middles, against their bulk crystals' (13 values, mostly too high; 3.4% in changes between like cases, with 67 of 67 the right way; mark met). The marks are our own, and were set beforehand.", "Barriers and binding energies weren't checked against measurements. In an early sample of these bilayers, the bridge's energy differs from the RPA's by 6% (40 cases, and 30% at worst) in r²SCAN+rVV10, and by 77% (40 cases, mostly above, and 124% at worst) in HSE06-D3(BJ). Neither the RPA nor HSE06-D3(BJ) has its own spacings, on which that energy depends steeply.", "The LDA has no long-range dispersion. Its binding energies in an early sample of bilayers differ from r²SCAN+rVV10's by 34% (144 cases, mostly below, and 50% at worst).", "In an early sample, Quantum ESPRESSO differs from VASP by 7% (47 cases, mostly below, and at worst −9.9 against +1.9 mV) in the step, and 11% (56 cases, mostly below, and 18% at worst) in the bridge's energy. Each such percentage is the sum of the differences' sizes over the sum of the values'. A later case can differ by more than the sample's worst.", "A Janus layer's own step differs between the codes through Quantum ESPRESSO's potentials, which were made for PBE. In one MoSSe layer its step is 11% under VASP's with PseudoDojo's and 5% over with SG15's, while harder potentials move VASP's by under 2%.", "Band edges and gaps weren't checked against measurements. These methods' gaps, HSE06's included, are usually under a free layer's quasiparticle gap."], "layers_from_the_bottom": [{"layer": "HfS₂", "structure": "octahedral (T)", "r²SCAN+rVV10": {"own_lattice_constant_A": 3.627, "strain_percent": -1.02, "size_of_its_own_step_V": 0.0}}, {"layer": "GaSe-type AlS", "structure": "of GaSe's type", "r²SCAN+rVV10": {"own_lattice_constant_A": 3.557, "strain_percent": 0.93, "size_of_its_own_step_V": 0.0}}], "symmetry": "The two hollow stackings aren't related by symmetry, so they can differ in energy, and their dipoles needn't be opposite.", "lattice_constant_A": {"r²SCAN+rVV10": 3.59, "rev-vdW-DF2": 3.59, "optB86b-vdW": 3.586, "LDA": 3.538}, "binding_energy_in_the_lower_hollow_meV_per_A2": {"r²SCAN+rVV10": 16.06, "LDA": 10.56}, "stackings": {"first hollow": {"sites": "AbC AbbA", "spacing_A": {"r²SCAN+rVV10": 3.108, "rev-vdW-DF2": 3.026, "optB86b-vdW": 3.037, "LDA": 2.89}, "potential's_step_mV": {"r²SCAN+rVV10": 74.9, "rev-vdW-DF2": 85.5, "optB86b-vdW": 84.9, "LDA": 130.3, "HSE06-D3(BJ)": 34.3}, "upward_force_left_on_the_upper_layer_eV_per_A_per_cell": {"HSE06-D3(BJ)": -0.076}, "electrons_moved_up_1e12_per_cm2": {"r²SCAN+rVV10": [-1.77]}, "shear_mode_of_rigid_layers_per_cm": {"r²SCAN+rVV10": 19.1, "rev-vdW-DF2": 20.0, "optB86b-vdW": 19.8, "LDA": 21.2}, "breathing_mode_of_rigid_layers_per_cm": {"r²SCAN+rVV10": 36.7, "rev-vdW-DF2": 37.8, "optB86b-vdW": 37.4, "LDA": 38.8}, "gap_eV": {"r²SCAN+rVV10": 1.183, "rev-vdW-DF2": 0.976, "rev-vdW-DF2 with spin–orbit coupling": 0.969, "optB86b-vdW": 0.992, "LDA": 0.851, "HSE06": 1.667}, "valence_and_conduction_edges_against_the_vacuum_above_eV": {"r²SCAN+rVV10": [-6.286, -5.103], "rev-vdW-DF2": [-6.284, -5.308], "rev-vdW-DF2 with spin–orbit coupling": [-6.279, -5.311], "optB86b-vdW": [-6.263, -5.271], "LDA": [-6.227, -5.376], "HSE06": [-6.63, -4.963]}, "their_places": {"r²SCAN+rVV10": ["0.30 of the way from Γ to K, with 11% and 89% on the layers from the bottom", "M, with 99% and 1% on the layers from the bottom"], "rev-vdW-DF2 with spin–orbit coupling": ["0.27 of the way from Γ to K, with 20% and 80% on the layers from the bottom", "M, with 99% and 1% on the layers from the bottom"], "HSE06": ["0.30 of the way from Γ to K, with 11% and 89% on the layers from the bottom", "M, with 100% and 0% on the layers from the bottom"]}}, "second hollow": {"sites": "AbC BccB", "energy_over_the_first_hollow_meV_per_cell": {"r²SCAN+rVV10": 9.31, "optB86b-vdW": 13.73, "LDA": 17.94, "HSE06-D3(BJ)": 17.16}, "spacing_A": {"r²SCAN+rVV10": 3.215, "rev-vdW-DF2": 3.136, "optB86b-vdW": 3.143, "LDA": 3.031}, "potential's_step_mV": {"r²SCAN+rVV10": 28.6, "rev-vdW-DF2": 28.8, "optB86b-vdW": 27.3, "LDA": 50.8, "HSE06-D3(BJ)": 0.1}, "upward_force_left_on_the_upper_layer_eV_per_A_per_cell": {"HSE06-D3(BJ)": -0.081}, "electrons_moved_up_1e12_per_cm2": {"r²SCAN+rVV10": [-0.82]}, "shear_mode_of_rigid_layers_per_cm": {"r²SCAN+rVV10": 14.7, "rev-vdW-DF2": 14.5, "optB86b-vdW": 14.5, "LDA": 13.8}, "breathing_mode_of_rigid_layers_per_cm": {"r²SCAN+rVV10": 35.3, "rev-vdW-DF2": 37.0, "optB86b-vdW": 36.8, "LDA": 36.6}, "gap_eV": {"r²SCAN+rVV10": 1.163, "rev-vdW-DF2": 0.957, "rev-vdW-DF2 with spin–orbit coupling": 0.95, "optB86b-vdW": 0.97, "LDA": 0.847, "HSE06": 1.658}, "valence_and_conduction_edges_against_the_vacuum_above_eV": {"r²SCAN+rVV10": [-6.303, -5.141], "rev-vdW-DF2": [-6.309, -5.352], "rev-vdW-DF2 with spin–orbit coupling": [-6.306, -5.356], "optB86b-vdW": [-6.287, -5.317], "LDA": [-6.284, -5.437], "HSE06": [-6.646, -4.989]}, "their_places": {"r²SCAN+rVV10": ["0.30 of the way from Γ to K, with 9% and 91% on the layers from the bottom", "M, with 100% and 0% on the layers from the bottom"], "rev-vdW-DF2 with spin–orbit coupling": ["0.30 of the way from Γ to K, with 14% and 86% on the layers from the bottom", "M, with 100% and 0% on the layers from the bottom"], "HSE06": ["0.30 of the way from Γ to K, with 9% and 91% on the layers from the bottom", "M, with 100% and 0% on the layers from the bottom"]}}, "bridge": {"sites": "midway between the hollows", "energy_over_the_first_hollow_meV_per_cell": {"r²SCAN+rVV10": 16.67, "LDA": 21.43, "HSE06-D3(BJ)": 24.92}, "spacing_A": {"r²SCAN+rVV10": 3.243, "LDA": 3.065}, "potential's_step_mV": {"r²SCAN+rVV10": 61.8, "LDA": 108.7, "HSE06-D3(BJ)": 26.7}, "upward_force_left_on_the_upper_layer_eV_per_A_per_cell": {"HSE06-D3(BJ)": -0.074}}, "eclipsed": {"sites": "AbC CaaC", "energy_over_the_first_hollow_meV_per_cell": {"r²SCAN+rVV10": 64.42, "optB86b-vdW": 68.44, "LDA": 59.44, "HSE06-D3(BJ)": 95.57}, "spacing_A": {"r²SCAN+rVV10": 3.693, "rev-vdW-DF2": 3.594, "optB86b-vdW": 3.595, "LDA": 3.52}, "potential's_step_mV": {"r²SCAN+rVV10": 105.0, "rev-vdW-DF2": 132.4, "optB86b-vdW": 128.4, "LDA": 173.7, "HSE06-D3(BJ)": 70.3}, "upward_force_left_on_the_upper_layer_eV_per_A_per_cell": {"HSE06-D3(BJ)": -0.071}}}, "sliding_between_the_hollows": {"change_in_the_step_from_the_first_to_the_second_mV": {"r²SCAN+rVV10": -46.3, "rev-vdW-DF2": -56.7, "optB86b-vdW": -57.6, "LDA": -79.5, "HSE06-D3(BJ)": -34.2}, "half_the_change_in_polarisation_pC_per_m": {"r²SCAN+rVV10": 0.205, "rev-vdW-DF2": 0.251, "optB86b-vdW": 0.255, "LDA": 0.352, "HSE06-D3(BJ)": 0.152}, "methods_agree_on_that_change's_sign": "yes", "methods_agree_on_the_lower_hollow": "yes", "barrier_from_the_lower_hollow_meV_per_cell": {"r²SCAN+rVV10": 16.98, "LDA": 22.63}, "barrier_from_the_lower_hollow_meV_per_A2": {"r²SCAN+rVV10": 1.521, "LDA": 2.088}, "barrier_from_the_higher_hollow_meV_per_cell": {"r²SCAN+rVV10": 7.67, "LDA": 4.7}, "largest_shear_stress_out_of_the_lower_hollow_MPa": {"r²SCAN+rVV10": 337.0, "optB86b-vdW": 388.0, "LDA": 445.0}}, "r²SCAN+rVV10_along_the_long_diagonal": {"shift_from_the_eclipsed_stacking_A": [0.0, 1.036, 2.073, 2.591, 3.109, 3.627, 4.146, 5.182], "energy_meV_per_cell": [64.42, 40.52, 0.0, 8.46, 16.67, 14.23, 9.31, 41.58], "spacing_A": [3.693, 3.468, 3.108, 3.191, 3.243, 3.236, 3.215, 3.482], "potential's_step_mV": [105.0, 97.9, 74.9, 76.9, 61.8, 39.8, 28.6, 84.1]}, "r²SCAN+rVV10_structure_in_the_first_hollow": {"cell_A": [[3.1092, -1.7951, 0.0], [3.1092, 1.7951, 0.0], [0.0, 0.0, 25.0]], "fractional_positions": {"S": "0.0000 0.0000 0.2860; 0.6667 0.6667 0.4024; 0.0000 0.0000 0.5267; 0.0000 0.0000 0.7128", "Hf": "0.3333 0.3333 0.3442", "Al": "0.3333 0.3333 0.5679; 0.3333 0.3333 0.6714"}}, "run_times": ["r²SCAN+rVV10 relaxation in VASP, 13 runs (3 to 7 atoms): 53 to 578 s each on 8 vCPUs (AMD EPYC, Intel Xeon).", "r²SCAN+rVV10 relaxation in VASP, 7 runs (3 to 7 atoms): 103 to 745 s each on 16 vCPUs (AMD EPYC).", "r²SCAN+rVV10 single point and bands in VASP, 2 runs (7 atoms): 180 to 249 s each on 16 vCPUs (AMD EPYC).", "r²SCAN+rVV10 single points in VASP, 2 runs (7 atoms): 545 to 760 s each on 8 vCPUs (AMD EPYC, Intel Xeon).", "rev-vdW-DF2 relaxation in VASP, 18 runs (3 to 7 atoms): 23 to 566 s each on 8 vCPUs (AMD EPYC, Intel Xeon).", "rev-vdW-DF2 single point and bands in VASP, 2 runs (7 atoms): 63 to 139 s each on 8 vCPUs (AMD EPYC).", "rev-vdW-DF2 single point and bands with spin–orbit coupling in VASP, 2 runs (7 atoms): 450 to 511 s each on 16 vCPUs (AMD EPYC, Intel Xeon).", "rev-vdW-DF2 single points in VASP, 2 runs (7 atoms): 203 to 335 s each on 8 vCPUs (AMD EPYC, Intel Xeon).", "optB86b-vdW relaxation in VASP, 18 runs (3 to 7 atoms): 30 to 453 s each on 8 vCPUs (AMD EPYC, Intel Xeon).", "optB86b-vdW single point and bands in VASP, 2 runs (7 atoms): 100 to 136 s each on 8 vCPUs (AMD EPYC).", "optB86b-vdW single points in VASP, 2 runs (7 atoms): 245 to 312 s each on 8 vCPUs (AMD EPYC).", "LDA relaxation in VASP, 18 runs (3 to 7 atoms): 13 to 798 s each on 8 vCPUs (AMD EPYC, Intel Xeon).", "LDA single point and bands in VASP, 2 runs (7 atoms): 65 to 130 s each on 8 vCPUs (AMD EPYC).", "LDA single points in VASP, 2 runs (7 atoms): 121 to 219 s each on 8 vCPUs (AMD EPYC, Intel Xeon).", "HSE06-D3(BJ) single point in VASP, 4 runs (7 atoms): 773 to 1,579 s each on 32 vCPUs (AMD EPYC).", "r²SCAN+rVV10 single points with spin in VASP, 2 runs (7 atoms): 323 to 327 s each on 8 vCPUs (AMD EPYC).", "r²SCAN+rVV10 single points of the layers, together and alone, in VASP, 2 runs (7 atoms): 155 to 393 s each on 8 vCPUs (AMD EPYC).", "r²SCAN+rVV10 relaxation in VASP (7 atoms): 211 s on 32 vCPUs (AMD EPYC)."]}